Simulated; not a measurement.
{"formula": "K2ReCl6", "space_group": "Fm-3m", "property": "lattice thermal conductivity", "of": {"temperature_K": 300}, "method": {"name": "harmonic phonons by finite displacements in r²SCAN+rVV10", "program": "Our DFT code for the forces and phonopy 4.13 for the interpolation, with our own scripts for the force constants and sums", "known_error": "In our tests of r²SCAN, 11 of 136 crystals with a measured structure had an imaginary mode, and in 7 crystals whose lowest mode was at 20i to 73i cm⁻¹, VASP's lay within 9 cm⁻¹ of it."}, "notes": ["Its magnetic state has less symmetry than its space group, as has any distortion that comes with it, which can split modes, and where it makes two kinds of one named point, the softer is listed.", "The values leave out spin–orbit coupling.", "The remaining notes are on the crystal's structure and ground state.", "Without a U, the gap in r²SCAN+rVV10 of a compound with moments on an open d shell can be several times too narrow.", "The magnetic orders were compared without spin–orbit coupling, which is strong on Re, and can change which is lowest.", "r²SCAN+rVV10 can choose the wrong magnetic order, or give one to a crystal that really has none."], "caution": "Some of these results are doubtful; see the notes after them.", "values": {"conductivity_W_per_m_K": null}, "structure": {"cell": {"a": 9.73}, "sites": [["K", "8c", 0.25, 0.25, 0.25], ["Re", "4a", 0, 0, 0], ["Cl", "24e", 0.2424, 0, 0]], "relaxed_in": "r²SCAN+rVV10", "starting_structure": "a measured one from the Crystallography Open Database"}, "ground_state": {"method": "r²SCAN+rVV10", "program": "our DFT code", "energy_above_hull_meV_per_atom": 0, "magnetic_order": "antiferromagnetic"}, "notes_on_the_results": {"notes": ["No conductivity was calculated, since the Boltzmann equation needs every phonon to be real.", "There are imaginary modes at 3 of the 4 wavevectors that were calculated. The lowest calculated mode is 26i cm⁻¹ at Γ. It has 100% of its kinetic energy on Cl. Cl moves furthest. So the crystal would distort at 0 K, unless zero-point motion prevents it. Heat can make such a structure stable, which harmonic phonons can't show."]}, "run_times": {"this_property": ["Our DFT code, r²SCAN+rVV10 single point, 26 runs (spin-polarised): from 13 s (18 atoms, 64 k-points) to 36 s (36 atoms, 32 k-points) on 16 vCPUs (AMD EPYC), summing to 11 min.", "Our DFT code, PBEsol+U single point, 2 runs (18 atoms, spin-polarised): 17 s (36 k-points) and 27 s (96 k-points) on 4 vCPUs (AMD EPYC).", "Our DFT code, PBEsol+U relaxation (18 atoms, 36 k-points, spin-polarised, 5 steps): 9 s on 16 vCPUs (AMD EPYC).", "Our DFT code, PBEsol+U single point with band energies, 2 runs (18 atoms, 96 k-points, spin-polarised): 15 s (bands at 23 k-points) and 18 s (bands at 34 k-points) on 16 vCPUs (AMD EPYC).", "Our DFT code, PBEsol+U DFPT permittivity and Born charges with their ground state (18 atoms, 36 k-points, further k-points of its own for the field's response, spin-polarised): 27 s on 16 vCPUs (AMD EPYC).", "phonopy, phonon spectrum and thermal properties from given force constants (9 atoms): 3 s on 4 vCPUs (Intel Xeon).", "phonopy, phonon density of states from given force constants (9 atoms): 2 s on 4 vCPUs (Intel Xeon).", "Together these used 3.3 vCPU-hours."]}}